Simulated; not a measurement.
{"formula": "SrIrO3", "space_group": "C2/c", "property": "surface energy and work function", "of": {"face": "(1 1 0)", "terminations": ["half a plane of O, with Ir (out of SrIr) at 0.67 Å and SrIr at 0.86 Å beneath it as cut", "Sr (out of SrIr), with O at 0.24 Å, half a plane of O at 0.75 Å and O at 1.21 Å beneath it as cut"]}, "method": {"name": "r²SCAN on a slab", "program": "dft", "known_error": "In our r²SCAN tests on four faces of Fe and Ni, work functions were 0.25 to 1.0 eV too low, and Fe's mean surface energy matched measurement; other magnets' are untested."}, "notes": ["Those differ slightly, which adds to the error of any difference between the runs, and can by itself fail a check.", "The slab was started in the crystal's magnetic order, and no other was tried at the face.", "The surface stress is rough: in our test on one face of a metal, it went from 0.8 to 1.9 N/m with the mesh and the thickness.", "The moments are sizes, for each element's outermost atoms, however deep those lie. Each is within a sphere whose radius is about 0.4 of its atom's shortest bond, so a change in that bond at the face changes the value by that alone.", "The cut isn't flat, but goes round some atoms.", "The cut breaks 22.8 Sr–O (2.46 to 3.05 Å) and 5.1 Ir–O (2.01 to 2.03 Å) bonds per nm², for the two new faces together.", "The slab's two sides differ, so its energy and stress are their means, and any pair of numbers is in the order of the terminations.", "The slab is bare and stoichiometric. A learned potential (PET-OMat) chose its cut and starting positions, from which r²SCAN relaxed it, with its middle held. A reconstruction may have been missed, and no other thickness was tried.", "The values leave out spin–orbit coupling.", "The remaining notes are on the crystal's structure and ground state.", "A real form can lie above another if it is made at high pressure or temperature. DFT can also misrank two forms, as r²SCAN puts rutile above anatase, and hcp Co above bcc.", "Without a U, r²SCAN can turn an insulating oxide or halide with moments into a metal.", "r²SCAN can give a metal moments that are too large, or that the real one lacks, and can choose the wrong order."], "caution": "The crystal's structure or ground state is in some doubt; see the notes after the results.", "values": {"mean_surface_energy_J_per_m2": 1.27, "work_function_eV": [4.45, 3.11], "mean_tensile_surface_stress_averaged_over_directions_N_per_m": 0.2, "outer_atoms_move_out_from_slab_middle_A": [{"O": {"least": -0.35, "greatest": -0.24}}, {"Sr": -0.25}], "moment_within_spheres_of_topmost_atoms_μB": [{"Ir": 0.1}, {"Ir": 0.39}], "their_moment_within_spheres_in_the_crystal_μB": [{"Ir": 0.4}, {"Ir": 0.4}]}, "measured": ["Measured on SrIrO3 (orthorhombic perovskite, Pnma): work function 5.3 eV (film, XPS secondary electron cut-off)."], "structure": {"cell": {"a": 5.612, "b": 9.569, "c": 14.219, "beta": 93.4}, "sites": [["Sr", "4e", 0, 0.0079, 0.25], ["Sr", "8f", 0.0156, 0.3337, 0.6003], ["Ir", "4a", 0, 0, 0], ["Ir", "8f", 0.021, 0.336, 0.1538], ["O", "4e", 0, 0.4953, 0.25], ["O", "8f", 0.0773, 0.1491, 0.094], ["O", "8f", 0.1738, 0.0939, 0.8999], ["O", "8f", 0.1972, 0.403, 0.455], ["O", "8f", 0.231, 0.2644, 0.2646]], "relaxed_in": "r²SCAN", "starting_structure": "a calculated one from the Materials Project", "slab": {"atoms": 90, "thickness_A": 14.5, "surface_cell": {"a": 5.55, "b": 14.22, "gamma": 91.7}}}, "ground_state": {"method": "r²SCAN", "program": "dft", "energy_above_hull_meV_per_atom": 36, "magnetic_order": "ferromagnetic"}, "notes_on_the_results": {"notes": ["Another cut of this face gives 1.11 J/m², as the mean of its two sides.", "The remaining notes are on the crystal's structure and ground state.", "The crystal lies 36 meV per atom above another structure of this formula, one built by analogy with a form of CaIrO₃, in space group Cmcm.", "The ground state leaves out spin–orbit coupling, which is strong on Ir, and can change or remove the moments, and with them the order and any gap.", "A further run with spin–orbit coupling ended with markedly other moments than the ground state's, which may or may not be the coupling's doing."]}, "run_times": {"this_property": ["The learned potential PET-OMat, first guess at the structure, which DFT may not use (30 atoms): 12 s on 4 vCPUs (AMD EPYC).", "The learned potential PET-OMat, screening and relaxations of candidate slabs, 4 runs: from 3.0 min (at most 96 atoms, 1 face) to 11 min (at most 96 atoms, 10 faces) on 16 vCPUs (AMD EPYC), summing to 25 min.", "r²SCAN relaxation in a fixed cell, 4 runs (spin-polarised, cell with vacuum): from 2.8 min (60 atoms, 28 k-points, 8 steps) to 28 min (90 atoms, 21 k-points, 18 steps) on 16 vCPUs (AMD EPYC), summing to 48 min.", "r²SCAN single point, 2 runs (90 atoms, 40 k-points, spin-polarised, cell with vacuum): 6.3 to 6.5 min each on 32 vCPUs (AMD EPYC).", "r²SCAN single point, 5 runs (spin-polarised): from 2.5 min (60 atoms, 60 k-points, cell with vacuum) to 5.6 min (90 atoms, 40 k-points, cell with vacuum) on 16 vCPUs (AMD EPYC), summing to 17 min.", "r²SCAN single point (90 atoms, 40 k-points, spin-polarised, cell with vacuum): 25 min on 32 vCPUs (AMD EPYC).", "r²SCAN relaxation in a fixed cell (90 atoms, 21 k-points, spin-polarised, cell with vacuum, 8 steps): 1.8 h on 16 vCPUs (AMD EPYC).", "Together these used 72 vCPU-hours.", "These runs were for 5 cuts of its faces together."]}}